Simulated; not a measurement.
{"formula": "AgSi2BO6", "space_group": "C2/c", "property": "infrared spectrum", "method": {"name": "r²SCAN, from the harmonic vibrations at Γ and the Born charges", "program": "dft", "known_error": "In our tests of r²SCAN on 200 measured infrared and Raman lines of 41 crystals, half of the frequencies were within 1.6% and nine in ten within 7%, soft ones worst, but no intensity was compared with a measurement."}, "notes": ["By symmetry, the optical modes are 14Ag + 16Bg, seen in Raman spectra alone; and 13Au + 14Bu, seen in infrared spectra alone.", "Only a few kinds of bond are examined in naming a mode's motion, so it may also stretch others.", "The lines are at their harmonic, transverse frequencies. Stability away from Γ wasn't calculated. Intensities are areas, averaged over directions and for a mole of the formula as it's written. A relative one has the largest as 100, and is null where symmetry forbids the line. Brackets give the direction of the field that is absorbed. Only the main shares of the kinetic energy are given.", "The remaining notes are on the crystal's structure and ground state.", "r²SCAN puts Cu's and Ag's filled d levels too high, so such a compound's gap is typically 0.8 to 1.5 eV too narrow, and can close."], "caution": "Some of these results are doubtful; see the notes after them.", "values": {"infrared_active_lines": 27, "strongest_line_cm-1": 978, "its_intensity_km_per_mol": 1834, "total_intensity_km_per_mol": 8726, "highest_polar_longitudinal_frequency_cm-1": 1228, "lines": [{"frequency_cm-1": 48, "symmetry": "Bg", "relative_intensity": null, "raman_active": true, "kinetic_energy": "Ag 99%"}, {"frequency_cm-1": 58, "symmetry": "Ag", "relative_intensity": null, "raman_active": true, "kinetic_energy": "Ag 98%"}, {"frequency_cm-1": 61, "symmetry": "Bg", "relative_intensity": null, "raman_active": true, "kinetic_energy": "Ag 49%, O 43%"}, {"frequency_cm-1": 62, "symmetry": "Bu (⊥ b)", "relative_intensity": 0, "raman_active": false, "kinetic_energy": "Ag 57%, O 27%"}, {"frequency_cm-1": 71, "symmetry": "Au (∥ b)", "relative_intensity": 2, "raman_active": false, "kinetic_energy": "Ag 60%, O 24%"}, {"frequency_cm-1": 90, "symmetry": "Bg", "relative_intensity": null, "raman_active": true, "kinetic_energy": "O 88%"}, {"frequency_cm-1": 101, "symmetry": "Ag", "relative_intensity": null, "raman_active": true, "kinetic_energy": "O 77%, Si 23%"}, {"frequency_cm-1": 101, "symmetry": "Bu (⊥ b)", "relative_intensity": 0, "raman_active": false, "kinetic_energy": "O 78%"}, {"frequency_cm-1": 133, "symmetry": "Ag", "relative_intensity": null, "raman_active": true, "kinetic_energy": "O 73%, Si 19%"}, {"frequency_cm-1": 182, "symmetry": "Bg", "relative_intensity": null, "raman_active": true, "kinetic_energy": "O 61%, Si 33%"}, {"frequency_cm-1": 209, "symmetry": "Ag", "relative_intensity": null, "raman_active": true, "kinetic_energy": "O 85%"}, {"frequency_cm-1": 216, "symmetry": "Bu (⊥ b)", "relative_intensity": 0, "raman_active": false, "kinetic_energy": "O 79%"}, {"frequency_cm-1": 240, "symmetry": "Bg", "relative_intensity": null, "raman_active": true, "kinetic_energy": "O 58%, Ag 37%"}, {"frequency_cm-1": 244, "symmetry": "Bu (⊥ b)", "relative_intensity": 1, "raman_active": false, "kinetic_energy": "O 57%, Ag 32%"}, {"frequency_cm-1": 275, "symmetry": "Au (∥ b)", "relative_intensity": 0, "raman_active": false, "kinetic_energy": "O 95%"}, {"frequency_cm-1": 288, "symmetry": "Bu (⊥ b)", "relative_intensity": 0, "raman_active": false, "kinetic_energy": "O 95%"}, {"frequency_cm-1": 312, "symmetry": "Bg", "relative_intensity": null, "raman_active": true, "kinetic_energy": "O 94%"}, {"frequency_cm-1": 312, "symmetry": "Ag", "relative_intensity": null, "raman_active": true, "kinetic_energy": "O 55%, Si 45%"}, {"frequency_cm-1": 329, "symmetry": "Au (∥ b)", "relative_intensity": 0, "raman_active": false, "kinetic_energy": "O 93%"}, {"frequency_cm-1": 335, "symmetry": "Au (∥ b)", "relative_intensity": 0, "raman_active": false, "kinetic_energy": "O 94%"}, {"frequency_cm-1": 370, "symmetry": "Bg", "relative_intensity": null, "raman_active": true, "kinetic_energy": "O 83%"}, {"frequency_cm-1": 396, "symmetry": "Bu (⊥ b)", "relative_intensity": 16, "raman_active": false, "kinetic_energy": "O 75%, Si 19%"}, {"frequency_cm-1": 402, "symmetry": "Ag", "relative_intensity": null, "raman_active": true, "kinetic_energy": "O 94%"}, {"frequency_cm-1": 405, "symmetry": "Bg", "relative_intensity": null, "raman_active": true, "kinetic_energy": "O 64%, Si 26%"}, {"frequency_cm-1": 409, "symmetry": "Au (∥ b)", "relative_intensity": 15, "raman_active": false, "kinetic_energy": "O 68%, Si 31%"}, {"frequency_cm-1": 425, "symmetry": "Bu (⊥ b)", "relative_intensity": 21, "raman_active": false, "kinetic_energy": "O 56%, Si 32%"}, {"frequency_cm-1": 431, "symmetry": "Ag", "relative_intensity": null, "raman_active": true, "kinetic_energy": "O 62%, Si 32%"}, {"frequency_cm-1": 472, "symmetry": "Bg", "relative_intensity": null, "raman_active": true, "kinetic_energy": "Si 56%, O 40%"}, {"frequency_cm-1": 478, "symmetry": "Au (∥ b)", "relative_intensity": 3, "raman_active": false, "kinetic_energy": "O 65%, Si 34%"}, {"frequency_cm-1": 518, "symmetry": "Au (∥ b)", "relative_intensity": 7, "raman_active": false, "kinetic_energy": "O 82%, Si 18%"}, {"frequency_cm-1": 523, "symmetry": "Ag", "relative_intensity": null, "raman_active": true, "kinetic_energy": "O 83%"}, {"frequency_cm-1": 546, "symmetry": "Bu (⊥ b)", "relative_intensity": 18, "raman_active": false, "kinetic_energy": "O 50%, Si 44%"}, {"frequency_cm-1": 579, "symmetry": "Bg", "relative_intensity": null, "raman_active": true, "kinetic_energy": "O 89%"}, {"frequency_cm-1": 586, "symmetry": "Ag", "relative_intensity": null, "raman_active": true, "kinetic_energy": "O 78%, Si 22%"}, {"frequency_cm-1": 598, "symmetry": "Bu (⊥ b)", "relative_intensity": 7, "raman_active": false, "kinetic_energy": "O 68%, Si 29%"}, {"frequency_cm-1": 639, "symmetry": "Au (∥ b)", "relative_intensity": 11, "raman_active": false, "kinetic_energy": "O 75%, Si 24%"}, {"frequency_cm-1": 671, "symmetry": "Ag", "relative_intensity": null, "raman_active": true, "kinetic_energy": "Si 50%, O 50%"}, {"frequency_cm-1": 750, "symmetry": "Bg", "relative_intensity": null, "raman_active": true, "kinetic_energy": "Si 78%"}, {"frequency_cm-1": 768, "symmetry": "Au (∥ b)", "relative_intensity": 0, "raman_active": false, "kinetic_energy": "Si 89%"}, {"frequency_cm-1": 799, "symmetry": "Bg", "relative_intensity": null, "raman_active": true, "kinetic_energy": "B 43%, O 28%, Si 28%"}, {"frequency_cm-1": 804, "symmetry": "Au (∥ b)", "relative_intensity": 1, "raman_active": false, "kinetic_energy": "B 52%, O 33%"}, {"frequency_cm-1": 843, "symmetry": "Bu (⊥ b)", "relative_intensity": 12, "raman_active": false, "kinetic_energy": "B 66%, Si 24%"}, {"frequency_cm-1": 897, "symmetry": "Bg", "relative_intensity": null, "raman_active": true, "kinetic_energy": "O 46%, B 46%", "motion": "stretches B–O"}, {"frequency_cm-1": 915, "symmetry": "Ag", "relative_intensity": null, "raman_active": true, "kinetic_energy": "B 60%, Si 28%"}, {"frequency_cm-1": 931, "symmetry": "Bu (⊥ b)", "relative_intensity": 77, "raman_active": false, "kinetic_energy": "O 49%, Si 30%, B 21%"}, {"frequency_cm-1": 958, "symmetry": "Bu (⊥ b)", "relative_intensity": 46, "raman_active": false, "kinetic_energy": "O 47%, B 41%", "motion": "stretches B–O"}, {"frequency_cm-1": 971, "symmetry": "Ag", "relative_intensity": null, "raman_active": true, "kinetic_energy": "O 68%, Si 17%, B 15%", "motion": "stretches B–O"}, {"frequency_cm-1": 973, "symmetry": "Bg", "relative_intensity": null, "raman_active": true, "kinetic_energy": "O 51%, B 27%, Si 23%"}, {"frequency_cm-1": 978, "symmetry": "Au (∥ b)", "relative_intensity": 100, "raman_active": false, "kinetic_energy": "O 66%, B 23%", "motion": "stretches B–O"}, {"frequency_cm-1": 1042, "symmetry": "Bg", "relative_intensity": null, "raman_active": true, "kinetic_energy": "O 66%, B 20%", "motion": "stretches B–O"}, {"frequency_cm-1": 1061, "symmetry": "Ag", "relative_intensity": null, "raman_active": true, "kinetic_energy": "O 77%, Si 23%"}, {"frequency_cm-1": 1061, "symmetry": "Bu (⊥ b)", "relative_intensity": 96, "raman_active": false, "kinetic_energy": "O 76%, Si 22%"}, {"frequency_cm-1": 1109, "symmetry": "Bu (⊥ b)", "relative_intensity": 21, "raman_active": false, "kinetic_energy": "O 61%, B 33%", "motion": "stretches B–O"}, {"frequency_cm-1": 1119, "symmetry": "Ag", "relative_intensity": null, "raman_active": true, "kinetic_energy": "O 84%"}, {"frequency_cm-1": 1140, "symmetry": "Au (∥ b)", "relative_intensity": 18, "raman_active": false, "kinetic_energy": "O 78%, Si 22%"}, {"frequency_cm-1": 1147, "symmetry": "Au (∥ b)", "relative_intensity": 2, "raman_active": false, "kinetic_energy": "O 81%"}, {"frequency_cm-1": 1172, "symmetry": "Bg", "relative_intensity": null, "raman_active": true, "kinetic_energy": "O 72%, B 21%"}]}, "structure": {"cell": {"a": 9.721, "b": 10.216, "c": 5.421, "beta": 119.3}, "sites": [["Ag", "4e", 0, 0.1242, 0.25], ["Si", "8f", 0.204, 0.4157, 0.1004], ["B", "4e", 0, 0.7824, 0.25], ["O", "8f", 0.0841, 0.2939, 0.0065], ["O", "8f", 0.1122, 0.1304, 0.7161], ["O", "8f", 0.1766, 0.4944, 0.8195]], "relaxed_in": "r²SCAN", "starting_structure": "a calculated one from the Alexandria database"}, "ground_state": {"method": "r²SCAN", "program": "dft", "energy_above_hull_meV_per_atom": 37, "magnetic_order": "none"}, "notes_on_the_results": {"notes": ["The second strongest line, at 1061 cm⁻¹, is 96% as strong as the strongest, so a small error could make them change places.", "The Born charges, as means over directions and each element's atoms, are 1.23 for Ag, 3.52 for Si, 2.59 for B and −1.81 for O. A line's dipole needn't follow from the mean Born charges, since their principal values run from 0.83 to 1.59 for Ag and from −3.16 to −1.06 for O."]}, "run_times": {"this_property": ["r²SCAN DFPT Γ-point phonons, permittivity and Born charges with their ground state (20 atoms, 45 k-points, further k-points of its own for the field's response): 79 s on 16 vCPUs (Intel Xeon)."]}}